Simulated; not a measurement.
{"formula": "Cs3Li2Br3Cl2", "space_group": "I4/mmm", "property": "effective masses", "method": {"name": "r²SCAN+rVV10 without spin–orbit coupling or phonons, as the bare bands' conductivity masses, averaged over each edge's carriers at 300 K", "program": "The DFT code and BoltzTraP2 26.3.1", "known_error": "In our tests against HSE06 with spin–orbit coupling, r²SCAN's mean masses were 8% off for the electrons of 12 semiconductors and 13% off for the holes of nine, which were mostly too light."}, "notes": ["A carrier's mass is the harmonic mean over directions.", "The distance to the next band is the least at one k-point, among the states within 0.1 eV of the edge.", "Spin–orbit coupling splits a degenerate valence top, and can make the holes' density-of-states mass lighter.", "Values are capped at 50 mₑ. A heavier mass is only rough, and the interpolation's noise can make it far too light.", "Coordinates of k are in the reciprocal axes of the conventional cell.", "The remaining notes are on the crystal's structure and ground state.", "The gap of a halide in r²SCAN+rVV10 is typically 25 to 35% too narrow, by our tests."], "values": {"electron_mass_mₑ": 0.41, "electron_masses_by_direction_mₑ": {"in the ab plane": 0.39, "along c": 0.43}, "electron_density_of_states_mass_mₑ": 0.4, "effective_density_of_conduction_states_at_300_K_per_cm3": 6.3e+18, "conduction_bottom_at": "Γ", "distance_to_the_next_conduction_band_eV": 0.25, "hole_mass_mₑ": 2.1, "hole_masses_by_direction_mₑ": {"in the ab plane": 1.4, "along c": "over 50"}, "hole_density_of_states_mass_mₑ": 9.0, "effective_density_of_valence_states_at_300_K_per_cm3": 6.8e+20, "valence_top_at": "zone-boundary point k = (0, 0, 1)", "distance_to_the_next_valence_band_eV": 0.0}, "structure": {"cell": {"a": 4.998, "c": 26.734}, "sites": [["Cs", "2a", 0, 0, 0], ["Cs", "4e", 0, 0, 0.3592], ["Li", "4e", 0, 0, 0.2246], ["Br", "2b", 0, 0, 0.5], ["Br", "4e", 0, 0, 0.1313], ["Cl", "4d", 0, 0.5, 0.25]], "relaxed_in": "r²SCAN+rVV10", "starting_structure": "a calculated one from the Alexandria database"}, "ground_state": {"method": "r²SCAN+rVV10", "program": "dft", "energy_above_hull_meV_per_atom": 36, "magnetic_order": "none"}, "notes_on_the_results": {"notes": ["The valence band comes within 0.02 eV of its top at Γ too.", "Holes, whose edge lies at the zone-boundary point k = (0, 0, 1): 1.38 mₑ in the ab plane and 1600 along c, with a harmonic mean of 2.07. Their band comes within 0.02 eV of that edge at Γ, where the gap counts as direct. Their density-of-states mass, with all bands and valleys, is 9.00 mₑ. Two bands meet at the edge, to within 5 meV."]}, "run_times": {"this_property": ["r²SCAN+rVV10 single point with band energies, 2 runs (10 atoms, 25 k-points): 10 s (bands at 1 k-point) and 17 s (bands at 22 k-points) on 4 vCPUs (Intel Xeon).", "r²SCAN+rVV10 single point with band energies, 5 runs (10 atoms, 25 k-points): from 9 s (bands at 244 k-points) to 21 s (bands at 320 k-points) on 16 vCPUs (Intel Xeon), summing to 59 s.", "BoltzTraP2, band interpolation and Boltzmann transport (10 atoms, 9 bands, 519 irreducible k-points): 10 s on 4 vCPUs (AMD EPYC).", "Together these used 18 vCPU-minutes."]}}